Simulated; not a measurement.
{"formula": "Th3Tl5", "space_group": "Cmcm", "property": "relaxed structure and formation energy", "method": {"name": "r²SCAN", "program": "our DFT code", "known_error": "On alloys and other crystals with few anions or none in our tests, it missed measured formation enthalpies by 0.05 eV per atom and volumes by 1.5% on average. Its competing phases and elements may have used one too. Put on one zero, their energies agreed within 0.13 meV per atom in nine of ten, but about one magnetic run in fifty ended in another state."}, "notes": ["A learned potential took the relaxation's first steps, and DFT finished it. No distortion of lower symmetry was looked for, except any that an order of spins or orbitals brings, so the crystal may be unstable against one.", "The values with spin–orbit coupling rest on a further run, with no atom moved. All the others leave it out. In our tests on ThN and ThTe, the coupling raised the formation energy by 0.01 eV per atom in our DFT code, but by 0.06 and 0.03 in VASP.", "The hull is built from a list of measured and predicted phases of these elements, in the same method. Most of those were relaxed by a learned potential and then loosely by DFT, which in a few left the potential's cell as it was.", "In our tests the cohesive energies of Th to Cm missed by up to 1 eV per atom.", "Without spin–orbit coupling, which lowers free atoms of Tl, Pb, Bi and Po, the cohesive energy is too high.", "The states at the Fermi level are averaged over about 0.1 eV.", "A label such as Th1 counts that element's sites, in the structure's order.", "The formation energy is relative to fcc Th and hcp Tl.", "Our list of phases has no other structure of this formula, so none was compared.", "Thorium has no stable isotope, so this crystal is radioactive."], "values": {"formation_energy_eV_per_atom": -0.253, "energy_above_hull_meV_per_atom": 0, "cohesive_energy_eV_per_atom": 3.78, "band_gap_eV": 0.0, "states_at_fermi_level_per_eV_per_atom": 0.53, "unenhanced_sommerfeld_coefficient_mJ_per_K2_per_mol_of_atoms": 1.24, "density_g_per_cm3": 12.52, "volume_Å3_per_atom": 28.49, "magnetic_order": "none", "formation_energy_with_spin_orbit_eV_per_atom": -0.321, "band_gap_with_spin_orbit_eV": 0.0, "states_at_fermi_level_with_spin_orbit_per_eV_per_atom": 0.54, "dimensions_of_bonding": 3, "is_polar": false, "nearest_neighbours_Å": {"Tl–Tl": 3.1, "Th–Tl": 3.15}, "neighbours": {"Th1": "9 Tl at 3.15 to 3.60 Å", "Th2": "10 Tl at 3.28 to 3.54 Å", "Tl1": "6 Tl (2 at 3.21, 2 at 3.27 and 2 at 3.51 Å) and 5 Th (1 at 3.25 and 4 at 3.39 Å)", "Tl2": "4 Tl (2 at 3.10, 1 at 3.27 and 1 at 3.45 Å) and 6 Th at 3.15 to 3.49 Å", "Tl3": "4 Tl (2 at 3.10, 1 at 3.21 and 1 at 3.51 Å) and 6 Th at 3.26 to 3.60 Å"}, "lowest_mixture_of_other_formulas": [{"formula": "ThTl3", "space_group": "Pm-3m", "share_of_atoms": 0.5, "formation_energy_eV_per_atom": -0.234, "structure_is_from": "the Materials Project"}, {"formula": "ThTl", "space_group": "Pbcm", "share_of_atoms": 0.5, "formation_energy_eV_per_atom": -0.256, "structure_is_from": "the Materials Project"}], "energy_above_that_mixture_meV_per_atom": -8}, "structure": {"cell": {"a": 10.375, "b": 8.388, "c": 10.474}, "sites": [["Th", "4c", 0, 0.1216, 0.25], ["Th", "8e", 0.2924, 0, 0], ["Tl", "4c", 0, 0.5089, 0.25], ["Tl", "8f", 0, 0.1976, 0.5448], ["Tl", "8g", 0.2148, 0.7844, 0.25]], "relaxed_in": "r²SCAN", "before_relaxation": {"source": "a calculated one from the Materials Project", "space_group": "Cmcm", "cell": {"a": 10.492, "b": 8.452, "c": 10.466}, "sites": [["Th", "4c", 0, 0.1144, 0.25], ["Th", "8e", 0.2935, 0, 0], ["Tl", "4c", 0, 0.5052, 0.25], ["Tl", "8f", 0, 0.2006, 0.5453], ["Tl", "8g", 0.2223, 0.7785, 0.25]]}}, "notes_on_the_results": {"notes": ["The relaxed crystal is itself among the listed phases, one from the Materials Project, and the Materials Project or the COD lists a sample in its space group.", "No lower state came from starting with parallel or opposed spins."]}, "run_times": {"relaxation_and_ground_state": ["Our DFT code, r²SCAN single point, 5 runs (16 atoms): from 12 s (96 k-points, light settings) to 48 s (96 k-points, spin-polarised, light settings) on 4 vCPUs, summing to 2.7 min.", "Our DFT code, r²SCAN single point, 6 runs (spin-polarised, light settings): from 16 s to 36 s (both of those: 16 atoms, 96 k-points) on 16 vCPUs (AMD EPYC), summing to 2.2 min.", "Our DFT code, r²SCAN relaxation (16 atoms, 96 k-points, 5 steps): 20 s on 16 vCPUs (AMD EPYC).", "Our DFT code, r²SCAN single point with band energies (16 atoms, 108 k-points, bands at 109 k-points): 23 s on 16 vCPUs (AMD EPYC).", "Our DFT code, r²SCAN single point with density of states (16 atoms, 63 k-points, 504-point k-mesh for the density of states): 31 s on 4 vCPUs (AMD EPYC 9R45).", "Our DFT code, r²SCAN+SOC single point with density of states (16 atoms, 63 k-points, 504-point k-mesh for the density of states): 81 s on 16 vCPUs (Intel Xeon).", "Together these used 82 vCPU-minutes."]}}